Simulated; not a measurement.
{"formula": "K5AgI4", "space_group": "I4/mmm", "property": "refractive index and optical absorption", "method": {"name": "r²SCAN+rVV10 by independent particles, moved to HSE06's gap, without excitons, local fields, phonons or spin–orbit coupling", "program": "dft", "known_error": "In our tests on 54 crystals with direct gaps over 1.2 eV, it missed the refractive index measured below the gap by 3% on average, while Abbe numbers were about a quarter too high, and absorption near the edge was often only half the measured."}, "notes": ["If p, d or f levels of I form a band edge, spin–orbit coupling mixes them, which can shrink the spread between polarisations.", "The onsets share the error of HSE06's gap. In our tests on 80 compounds of Cu or Ag, HSE06 missed the measured gap by 0.35 eV on average, and was usually too narrow.", "Coordinates of k are in the reciprocal axes of the conventional cell.", "The remaining notes are on the crystal's structure and ground state.", "r²SCAN+rVV10 puts Cu's and Ag's filled d levels too high, so such a compound's gap is typically 1 to 2 eV too narrow, and can close."], "values": {"refractive_index_at_long_wavelengths": 1.88, "electronic_permittivity": 3.54, "refractive_index_at_589_nm": 2.11, "refractive_index_at_589_nm_by_polarisation": {"across c": 2.18, "along c": 1.97}, "birefringence_at_long_wavelengths": 0.043, "birefringence_at_589_nm": 0.212, "abbe_number": null, "onset_of_direct_absorption_at_1_per_μm_eV": 2.39, "onset_above_band_gap_eV": 0.32, "onset_of_direct_absorption_at_10_per_μm_eV": 2.43, "direct_absorption_at_589_nm_per_μm": 0, "efficiency_of_an_ideal_solar_cell_0.5_μm_thick_by_direct_absorption_percent": 12.3}, "structure": {"cell": {"a": 4.937, "c": 34.913}, "sites": [["K", "2a", 0, 0, 0], ["K", "4e", 0, 0, 0.2], ["K", "4e", 0, 0, 0.401], ["Ag", "2b", 0, 0, 0.5], ["I", "4e", 0, 0, 0.0998], ["I", "4e", 0, 0, 0.3004]], "relaxed_in": "r²SCAN+rVV10", "starting_structure": "a calculated one from the Alexandria database"}, "ground_state": {"method": "r²SCAN+rVV10", "program": "dft", "energy_above_hull_meV_per_atom": 65, "magnetic_order": "none"}, "notes_on_the_results": {"notes": ["Every transition is moved up by 0.19 eV, which makes the least direct gap 2.39 eV, as in HSE06. The band gap in HSE06 is 2.07 eV, and without phonons nothing is absorbed between the two.", "The transition across r²SCAN+rVV10's least direct gap, at the zone-boundary point k = (0.5, 0, 0.5), is allowed: its Kane energy 2|p|²/m is 2.36 eV, as a mean over polarisations (3.5 across c and 0.00 along c).", "Some polarisation reaches 1 per μm at 2.39 eV, and at 3.43 eV all of them do, a spread of 1.04 eV. By axis, it is first reached at 2.39 eV across c and 3.43 eV along c.", "Up to 9 eV, the mean ε₂, smoothed by 0.1 eV, has peaks of 2.5 at 2.8 eV, 4.1 at 3.7 eV, 4.9 at 6.7 eV and 4.8 at 8.7 eV.", "The mean index rises by 0.1967 from 656 to 486 nm, for an Abbe number of 5.7, which doesn't count, since the crystal absorbs at or near those wavelengths.", "Sunlight (AM1.5G) offers 13.1 mA/cm² above the band gap of 2.07 eV, of which a film 500 nm thick on a mirror, with no reflection at its front, absorbs 7.6 by direct transitions. With only the radiative loss of a perfect absorber with that gap, a film's efficiency would be 12.3%. With so indirect a gap a real film also absorbs with a phonon's help, as silicon does, and could be far more efficient."]}, "run_times": {"this_property": ["HSE06 single point with band energies (10 atoms, 25 k-points, bands at 4 k-points): 30 s on 16 vCPUs (Intel Xeon).", "r²SCAN+rVV10 single point with independent-particle optics (10 atoms, 49 k-points, 137 bands, k·p interpolation between the k-points): 2.8 min on 4 vCPUs (Intel Xeon).", "r²SCAN+rVV10 single point with independent-particle optics (10 atoms, 49 k-points, 1 k-point for the optics, 23 empty bands): 82 s on 4 vCPUs (Intel Xeon).", "Together these used 24 vCPU-minutes."]}}